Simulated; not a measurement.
{"formula": "Ac2TiP2N6", "space_group": "R-3m", "property": "electric field gradients and quadrupole couplings", "method": {"name": "r²SCAN", "program": "dft", "known_error": "In our tests on 74 crystals, 83 quadrupole couplings of various elements lay typically 10% from the measured ones, and within 25% four times in five, though small ones can be far off."}, "notes": ["The gradients are for atoms at rest. Vzz is the tensor's principal value of largest size. A coupling is the size of eQVzz/h, for the isotope's tabulated quadrupole moment Q (Stone, IAEA, INDC(NDS)-0833, 2021).", "We haven't compared a gradient at Ac with measurement, so the known error doesn't cover it.", "The values leave out spin–orbit coupling.", "The remaining notes are on the crystal's structure and ground state.", "The gap in r²SCAN is typically 20 to 30% too narrow, by our tests."], "values": {"sites": {"Ac": {"Vzz_1e21_V_per_m2": 33.8, "asymmetry": 0.0}, "Ti": {"Vzz_1e21_V_per_m2": 0.91, "asymmetry": 0.0, "isotope": "49Ti", "quadrupole_coupling_size_MHz": 5.43, "highest_NQR_line_MHz": 1.16}, "P": {"Vzz_1e21_V_per_m2": -1.8, "asymmetry": 0.0}, "N": {"Vzz_1e21_V_per_m2": 1.92, "asymmetry": 0.64, "Vzz_axis": "towards a neighbouring P", "isotope": "14N", "quadrupole_coupling_size_MHz": 0.947, "highest_NQR_line_MHz": 0.861}}}, "structure": {"cell": {"a": 5.593, "c": 16.028}, "sites": [["Ac", "6c", 0, 0, 0.2346], ["Ti", "3a", 0, 0, 0], ["P", "6c", 0, 0, 0.4342], ["N", "18h", 0.1624, 0.8376, 0.5904]], "relaxed_in": "r²SCAN", "starting_structure": "a calculated one from the Alexandria database"}, "ground_state": {"method": "r²SCAN", "program": "dft", "energy_above_hull_meV_per_atom": 25, "magnetic_order": "none"}, "notes_on_the_results": {"notes": ["By Löwdin's projections, N's p orbital along the axis of Vzz holds 1.36 electrons, and the two across it 1.48 each on average. These counts move charge from anions to cations, so they compare only between sites with like neighbours, and to about 0.03 electron. In our tests an imbalance of under 0.2 electron followed the gradient poorly."]}, "run_times": {"this_property": ["r²SCAN single point with electric field gradients (11 atoms, 320 k-points): 13 s on 4 vCPUs (Intel Xeon).", "r²SCAN single point (11 atoms, 320 k-points): 15 s on 4 vCPUs (Intel Xeon).", "Together these used 1.9 vCPU-minutes."]}}